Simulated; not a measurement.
{"formula": "Pd4Pt3Ag", "space_group": "C2/m", "property": "electric field gradients and quadrupole couplings", "method": {"name": "r²SCAN", "program": "our DFT code", "known_error": "These runs use our DFT code's usual PAW data, as the ground state did."}, "notes": ["The gradients are for atoms at rest. Vzz is the tensor's principal value of largest size. A coupling is the size of eQVzz/h, for the isotope's tabulated quadrupole moment Q (Stone, IAEA, INDC(NDS)-0833, 2021). A site's number counts its element's sites in the structure's order.", "Spin–orbit coupling is left out, which can move the gradients at and beside Pt. In our tests it moved some heavy elements' by next to nothing, and Bi's in Bi₂Se₃ by over half.", "The gradients are those of the magnetic state, whose order, uneven filling of the orbitals or slight distortion can give a site a gradient or an asymmetry that the structure's symmetry forbids. Where it makes a site's atoms differ, the largest is given. An NQR line leaves out the hyperfine field of that order, which would split it."], "caution": "Some of these results are doubtful; see the notes after them.", "structure": {"cell": {"a": 8.797, "b": 3.943, "c": 7.914, "beta": 116.74}, "sites": [["Pd", "4i", 0.2462, 0, 0.8742], ["Pd", "4i", 0.2511, 0, 0.3748], ["Pt", "2a", 0, 0, 0], ["Pt", "4i", 0.497, 0, 0.7565], ["Ag", "2c", 0, 0, 0.5]], "relaxed_in": "r²SCAN", "starting_structure": "a calculated one from the Alexandria database"}, "values": {"sites": {"Pd1": {"Vzz_1e21_V_per_m2": 1.3, "asymmetry": 0.97, "isotope": "105Pd", "quadrupole_coupling_size_MHz": 20.8, "highest_NQR_line_MHz": 5.53}, "Pd2": {"Vzz_1e21_V_per_m2": 0.84, "asymmetry": 0.16, "isotope": "105Pd", "quadrupole_coupling_size_MHz": 13.4, "highest_NQR_line_MHz": 3.99}, "Pt1": {"Vzz_1e21_V_per_m2": -1.51, "asymmetry": 0.97}, "Pt2": {"Vzz_1e21_V_per_m2": -0.74, "asymmetry": 0.67, "Vzz_axis": "along c"}, "Ag": {"Vzz_1e21_V_per_m2": 0.58, "asymmetry": 0.18}}}, "ground_state": {"method": "r²SCAN", "program": "our DFT code", "energy_above_hull_meV_per_atom": 38, "magnetic_order": "ferromagnetic"}, "notes_on_the_results": {"notes": ["At Pt2, a coarser mesh of k-points changes the gradient by 9%.", "By Löwdin's projections in our DFT code, Pt1's d orbitals hold 8.95 electrons, and dxy + dx²−y² − (dxz + dyz)/2 − dz² is −0.08, with z along the axis of Vzz; Pt2's d orbitals hold 9.01 electrons, and dxy + dx²−y² − (dxz + dyz)/2 − dz² is −0.02, with z along the axis of Vzz. These counts move charge from anions to cations, so they compare only between sites with like neighbours, and to about 0.03 electron. A positive imbalance makes Vzz more positive, but uneven p orbitals, which aren't counted, often outweigh it.", "The gradient at Pd1, Pd2, Pt1 and Pt2 is what is left of large parts that cancel. In our repeats of gradients over 0.3 × 10²¹ V/m² that passed our other checks, our DFT code's and VASP's sizes differed by over a quarter at 3 of 36 sites of Pd.", "At Pd1, Pd2 and Ag, a coarser mesh of k-points may change the gradient by up to a quarter, or by 0.04 × 10²¹ V/m² where it is small.", "We haven't compared a gradient at Pt1 and Pt2 with measurement, so the known error doesn't cover it.", "Where the asymmetry is near 1, Vzz's sign and axis say little.", "The remaining notes are on the crystal's structure and ground state.", "DFT often gives a metal weak moments that the real one lacks, so this one's may not be real.", "The moments vanish in a run with spin–orbit coupling, so the magnetic order that is given may exist only without it."]}, "run_times": {"this_property": ["Our DFT code, r²SCAN single point with electric field gradients (8 atoms, 3,630 k-points, spin-polarised): 2.6 min on 16 vCPUs (Intel Xeon).", "Our DFT code, r²SCAN single point with electric field gradients on a coarser k-mesh as a check (8 atoms, 1,728 k-points, spin-polarised): 2.4 min on 16 vCPUs (Intel Xeon).", "Our DFT code, r²SCAN single point (8 atoms, 810 k-points, spin-polarised): 58 s on 16 vCPUs (AMD EPYC).", "Together these used 96 vCPU-minutes."]}}